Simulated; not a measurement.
{"material": "Pm-3n Nb₃Te(110) on Pm-3m SrMg(110)", "family": "joints between two conductors", "design": {"substrate": "SrMg", "film": "Nb3Te", "fit": 1}, "method": "One abrupt interface between two stoichiometric slabs in vacuum, at 0 K, with the film strained to the substrate. Indices are on the axes of each space group's standard setting. Each crystal was relaxed beforehand in r²SCAN+rVV10 in VASP. The learned potential PET-MAD ranked its faces and endings, and with D3 chose the arrangement, and but for magnetic metals and some other magnets set the film's thinning and inner displacements and each slab's far face, which DFT holds as they are. r²SCAN+rVV10 in our DFT code (PAW, 480 eV, dipole correction) relaxed up to 6 Å on each side of the interface, and the same atoms of each slab alone, for up to three pairs of endings. The values are those of the pair with the highest work of separation less the cost of its two cuts, which is the potential's less what the bare slabs gain in DFT.", "check_against_measurements": {"summary": "The works were compared with published values for 30 pairs. The 6 pairs of solid elements, whose values rest on estimated surface energies, were 0.27 J/m² off (root mean square), but the 24 of a metal on a carbide, nitride or boride, mostly measured as liquid drops and then raised by 28% (the median by which the solid metals' calculated surface energies exceed their liquids' measured surface tensions), were 1.3 J/m² too high on average, and their differences hardly beat predicting none (1.15 against 1.26 J/m²). The work functions of 41 faces, nearly all of elements, were 0.31 eV off, and 0.11 eV too low on average. Works between other compounds, and the distance, are unchecked. About a fifth of the library was added after this comparison: most of its magnets, ordered alloys and semimetals, every crystal of over 24 atoms, and those with Pr, Nd or a noble gas.", "properties": {"work of separation": {"bar": "missed, with an error in a change of 1.18 J/m², against a bar of 0.45 and 1.44 for predicting no change", "least_change_taken_as_resolved": "1.45 J/m²"}, "contact potential": {"bar": "missed, with an error in a change of 0.41 eV, against a bar of 0.30 and 0.82 for predicting no change", "least_change_taken_as_resolved": "0.45 eV"}}}, "warnings": ["Nothing tests how far the two crystals would react in time, or whether this interface could be grown. Other faces, endings or oxygen contents can give very different values."], "caution": "Some of these results are doubtful; see the notes after them.", "substrate": {"formula": "SrMg", "space_group": "Pm-3m", "lattice_lengths_A": [4.179, 4.179, 4.179], "face": "(110)", "cells_in_the_ending": 1, "outer_planes_before_relaxing": "SrMg, SrMg at 3.0 Å", "on_the_relaxed_bare_face": "each element's outermost atom lies at a depth of 0.0 Å for Sr and 0.3 Å for Mg", "bare_work_function_eV": 2.96}, "film": {"formula": "Nb3Te", "space_group": "Pm-3n", "lattice_lengths_A": [5.254, 5.254, 5.254], "face": "(110)", "cells_in_the_ending": 1, "outer_planes_before_relaxing": "Nb₂, Nb₂ at 0.9 Å, Nb₂ at 1.9 Å, Te₂ at 2.8 Å", "on_the_relaxed_bare_face": "each element's outermost atom lies at a depth of 0.0 Å for Nb and 2.7 Å for Te", "note": "The lattice lengths are the unstrained crystal's, and the bare levels the strained film's.", "bare_work_function_eV": 3.67}, "fit": "2 cells of Nb₃Te(110) on 3 of SrMg(110), with [1-10] along [1-11], in 74.1 Å² and 88 atoms; the film is strained by −2.6% and −2.6% in the plane and +2.0% along its normal", "values": {"work_of_separation_J_per_m2": 1.95, "shortest_distance_across_A": 2.87, "contact_potential_eV": 0.71}, "standard_errors": {}, "definitions": {"work_of_separation_J_per_m2": "The energy to part the interface into two relaxed slabs, with the film still strained.", "shortest_distance_across_A": "The shortest distance between an atom of the substrate and one of the film.", "contact_potential_eV": "The film's work function less the substrate's, on the bare faces that join."}, "search": ["the learned potential PET-MAD, with D3's dispersion, relaxed 30 placings of 3 pairs of endings, and has a work of separation of 2.10 J/m² for this one", "SrMg ends, before relaxing and in one cell of its face, in SrMg, SrMg at 3.0 Å", "Nb₃Te ends, before relaxing and in one cell of its face, in Nb₂, Nb₂ at 0.9 Å, Nb₂ at 1.9 Å, Te₂ at 2.8 Å"], "other_endings": ["in the same DFT with Nb₃Te ending in Te, Nb₂ at 0.9 Å, Nb₂ at 1.9 Å, Nb₂ at 2.8 Å (the cut goes through a plane of Te₂, and leaves it partly filled, with Te), which ranks 0.51 J/m² behind: contact potential +0.99 eV and work of separation 1.48 J/m², with a bare work function of 3.94 eV for Nb₃Te and Te–Mg nearest across (its joined cell's furthest atom, of Mg, moved 1.57 Å; less sure, for a rearranged joined cell)", "in the same DFT with Nb₃Te ending in Te₂, Nb₂ at 0.9 Å, Nb₂ at 1.9 Å, Nb₂ at 2.8 Å, which ranks 0.87 J/m² behind: contact potential +1.10 eV and work of separation 1.10 J/m², with a bare work function of 4.05 eV for Nb₃Te and Te–Mg nearest across (its joined cell's furthest atom, of Mg, moved 0.69 Å)"], "bonding": "shortest distance across 2.87 Å (Nb–Mg, the film's atom first); contacts within 1.17 times their covalent radii and 0.7 Å of both atoms' shortest: Nb–Mg 13.5 per nm² at 2.87–3.35 Å, Nb–Sr 12.1 per nm² at 3.19–3.86 Å", "structure": {"cell_A": [[4.179, 5.91, 0.0], [-8.358, 5.91, 0.0], [0.0, 0.0, 38.4]], "symbols": "Sr Mg Sr Mg Sr Mg Sr Mg Sr Mg Sr Mg Sr Mg Sr Mg Sr Mg Sr Mg Sr Mg Sr Mg Te Te Nb Nb Nb Nb Nb Nb Te Te Nb Nb Nb Nb Nb Nb Te Te Nb Nb Nb Nb Nb Nb Te Te Nb Nb Nb Nb Nb Nb Te Te Nb Nb Nb Nb Nb Nb Te Te Nb Nb Nb Nb Nb Nb Te Te Nb Nb Nb Nb Nb Nb Te Te Nb Nb Nb Nb Nb Nb", "substrate_atoms": 24, "positions_from_the_learned_potential_A": [[-4.18, 8.86, 6.56], [-2.09, 5.9, 6.77], [-4.18, 5.91, 9.57], [-2.09, 8.87, 9.46], [-4.16, 8.83, 12.7], [-2.17, 5.76, 12.62], [-4.44, 5.18, 15.67], [-3.97, 8.68, 16.46], [0.0, 2.95, 6.56], [-6.27, 5.9, 6.77], [-4.18, 11.82, 9.57], [-6.27, 8.87, 9.46], [0.03, 2.96, 12.33], [-6.22, 5.93, 12.46], [-0.12, 0.29, 15.31], [1.61, 3.11, 15.6], [0.0, 8.86, 6.56], [2.09, 5.9, 6.77], [0.0, 5.91, 9.57], [-2.09, 2.96, 9.46], [0.01, 8.79, 12.41], [2.08, 5.87, 12.41], [0.01, 6.19, 15.47], [-1.63, 3.35, 15.38], [-4.12, 8.69, 31.84], [0.01, 1.23, 31.83], [1.66, 3.56, 30.81], [-5.76, 6.37, 30.81], [-4.14, 10.87, 29.85], [2.13, 6.44, 29.85], [0.57, 2.03, 29.02], [-4.68, 7.9, 29.02], [-6.23, 5.71, 28.02], [2.13, 4.22, 28.02], [-0.48, 0.54, 27.09], [-3.62, 9.39, 27.09], [-6.23, 7.92, 26.15], [0.04, 3.48, 26.15], [2.65, 4.96, 25.22], [-6.75, 4.97, 25.22], [-4.14, 8.65, 24.26], [0.04, 1.27, 24.26], [1.61, 3.49, 23.3], [-5.71, 6.43, 23.3], [-4.15, 10.87, 22.38], [2.13, 6.44, 22.37], [0.54, 1.99, 21.41], [-4.65, 7.94, 21.44], [-6.23, 5.72, 20.55], [2.11, 4.2, 20.5], [-0.49, 0.49, 19.44], [-3.61, 9.42, 19.49], [-6.22, 7.89, 18.58], [0.01, 3.44, 18.48], [2.45, 4.88, 17.75], [-6.74, 5.01, 17.83], [0.06, 5.73, 31.84], [-4.16, 4.19, 31.83], [-2.52, 6.51, 30.81], [-1.58, 3.42, 30.81], [0.04, 7.92, 29.85], [-2.05, 9.39, 29.85], [-3.6, 4.98, 29.02], [-0.5, 4.94, 29.02], [-2.05, 2.75, 28.02], [-2.05, 7.17, 28.02], [-4.66, 3.49, 27.09], [0.56, 6.43, 27.09], [-2.05, 4.96, 26.15], [-4.14, 6.44, 26.15], [-1.53, 7.91, 25.22], [-2.57, 2.01, 25.22], [0.04, 5.7, 24.26], [-4.14, 4.22, 24.26], [-2.57, 6.45, 23.3], [-1.53, 3.48, 23.3], [0.05, 7.92, 22.38], [-2.05, 9.4, 22.38], [-3.62, 4.94, 21.44], [-0.47, 4.97, 21.42], [-2.05, 2.75, 20.49], [-2.02, 7.19, 20.53], [-4.68, 3.51, 19.46], [0.57, 6.45, 19.43], [-2.04, 4.99, 18.61], [-4.11, 6.47, 18.75], [-1.51, 7.91, 17.77], [-2.57, 2.09, 17.74]], "relaxed_positions_A": [[-4.18, 8.86, 6.56], [-2.09, 5.9, 6.77], [-4.18, 5.91, 9.57], [-2.09, 8.87, 9.46], [-4.15, 8.85, 12.73], [-2.17, 5.71, 12.59], [-4.3, 5.25, 15.6], [-4.08, 8.73, 16.53], [0.0, 2.95, 6.56], [-6.27, 5.9, 6.77], [-4.18, 11.82, 9.57], [-6.27, 8.87, 9.46], [0.03, 2.94, 12.29], [-6.21, 5.96, 12.51], [-0.13, 0.28, 15.35], [1.56, 3.11, 15.54], [0.0, 8.86, 6.56], [2.09, 5.9, 6.77], [0.0, 5.91, 9.57], [-2.09, 2.96, 9.46], [-0.02, 8.75, 12.49], [2.07, 5.86, 12.44], [-0.07, 6.12, 15.49], [-1.65, 3.25, 15.2], [-4.11, 8.7, 31.85], [0.03, 1.24, 31.84], [1.67, 3.57, 30.82], [-5.74, 6.38, 30.82], [-4.13, 10.88, 29.86], [2.14, 6.45, 29.86], [0.59, 2.04, 29.03], [-4.66, 7.91, 29.03], [-6.22, 5.72, 28.03], [2.14, 4.23, 28.03], [-0.47, 0.55, 27.1], [-3.61, 9.4, 27.09], [-6.22, 7.93, 26.16], [0.05, 3.49, 26.16], [2.66, 4.97, 25.23], [-6.74, 4.98, 25.23], [-4.13, 8.67, 24.27], [0.05, 1.28, 24.27], [1.62, 3.5, 23.31], [-5.7, 6.44, 23.31], [-4.14, 10.88, 22.38], [2.14, 6.45, 22.38], [0.54, 1.99, 21.39], [-4.63, 7.96, 21.42], [-6.23, 5.72, 20.54], [2.11, 4.22, 20.5], [-0.48, 0.48, 19.38], [-3.61, 9.45, 19.45], [-6.2, 7.9, 18.64], [0.02, 3.42, 18.5], [2.37, 4.9, 17.73], [-6.63, 4.99, 17.79], [0.07, 5.74, 31.85], [-4.15, 4.2, 31.84], [-2.51, 6.52, 30.82], [-1.57, 3.43, 30.82], [0.05, 7.93, 29.86], [-2.04, 9.4, 29.86], [-3.59, 4.99, 29.03], [-0.49, 4.96, 29.03], [-2.04, 2.76, 28.03], [-2.04, 7.18, 28.03], [-4.65, 3.5, 27.1], [0.57, 6.44, 27.09], [-2.04, 4.97, 26.16], [-4.13, 6.45, 26.16], [-1.52, 7.92, 25.23], [-2.56, 2.02, 25.23], [0.05, 5.71, 24.27], [-4.13, 4.23, 24.27], [-2.56, 6.46, 23.31], [-1.52, 3.49, 23.31], [0.06, 7.93, 22.38], [-2.04, 9.41, 22.39], [-3.6, 4.96, 21.42], [-0.47, 5.0, 21.39], [-2.04, 2.75, 20.46], [-2.01, 7.22, 20.5], [-4.68, 3.52, 19.43], [0.59, 6.47, 19.38], [-2.01, 5.01, 18.63], [-4.1, 6.47, 18.75], [-1.54, 7.95, 17.69], [-2.67, 2.21, 17.68]], "largest_force_eV_per_A": 0.065}, "notes_on_the_results": {"warnings": ["The joined cell has rearranged, moving an atom of Mg in SrMg by 2.3 Å, and another search could end elsewhere.", "The crystals have begun to react or mix, and the values include that. These atoms have lost at least half of their shortest bonds to their own crystal, and are bonded to the other: 1 Mg of SrMg (from Sr to Nb)."]}, "run_times": ["structure search with the learned potential PET-MAD and D3 (88 atoms): 169 s on 16 vCPUs (AMD EPYC).", "r²SCAN+rVV10 relaxation of a slab in our DFT code, 5 runs (64 to 88 atoms): 49 to 230 s each on 16 vCPUs (Intel Xeon).", "r²SCAN+rVV10 single point of a slab in our DFT code, 5 runs (64 to 88 atoms): 89 to 229 s each on 16 vCPUs (AMD EPYC, Intel Xeon).", "r²SCAN+rVV10 relaxation of a slab in our DFT code, 2 runs (24 to 88 atoms): 80 to 317 s each on 16 vCPUs (AMD EPYC).", "r²SCAN+rVV10 single point of a slab in our DFT code, 2 runs (24 to 88 atoms): 69 to 1,331 s each on 16 vCPUs (Intel Xeon)."]}